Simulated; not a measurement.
{"formula": "Ti5Ru6Zn", "space_group": "Immm", "property": "Mössbauer parameters", "of": {"nucleus": "99Ru"}, "method": {"name": "r²SCAN", "program": "dft", "known_error": "In our tests its isomer shifts missed 11 measured ones by 0.06 mm/s on average, of a range of 1.9."}, "notes": ["The parameters are for atoms at rest. Velocities are for the γ ray of 89.4 keV. The coupling is eQVzz, for the excited level's tabulated quadrupole moment Q of +231 mb (Stone, IAEA, INDC(NDS)-0833, 2021). A site's number counts its element's sites in the structure's order.", "The isomer shift is against Ru metal, from the density at the nucleus by a straight line that is fitted to the measured shifts of 11 sites. Four of those are complex ions, which we calculated in salts of our own choice. We haven't compared this nucleus's calculated couplings with measured ones.", "Where the asymmetry is near 1, the signs and Vzz's axis say little."], "structure": {"cell": {"a": 4.316, "b": 6.129, "c": 12.885}, "sites": [["Ti", "2a", 0, 0, 0], ["Ti", "4i", 0, 0, 0.3412], ["Ti", "4j", 0.5, 0, 0.1686], ["Ru", "4h", 0, 0.2575, 0.5], ["Ru", "8l", 0, 0.2474, 0.1686], ["Zn", "2d", 0.5, 0, 0.5]], "relaxed_in": "r²SCAN", "starting_structure": "a guess, made by putting other elements into another crystal's structure, and relaxing or resizing it with learned potentials"}, "values": {"sites": {"Ru1": {"isomer_shift_mm_per_s": -0.11, "quadrupole_coupling_mm_per_s": 0.41, "Vzz_1e21_V_per_m2": 5.34, "asymmetry": 0.53, "Vzz_axis": "along c"}, "Ru2": {"isomer_shift_mm_per_s": -0.05, "quadrupole_coupling_mm_per_s": -0.21, "Vzz_1e21_V_per_m2": -2.72, "asymmetry": 0.89, "Vzz_axis": "along its bonds to Ti and Zn"}}, "mean_isomer_shift_mm_per_s": -0.07}, "ground_state": {"method": "r²SCAN", "program": "dft", "energy_above_hull_meV_per_atom": 0, "magnetic_order": "none"}, "notes_on_the_results": {"notes": ["By Löwdin's projections, Ru1's d orbitals hold 7.55 electrons, and dxy + dx²−y² − (dxz + dyz)/2 − dz² is +0.08, with z along the axis of Vzz; Ru2's d orbitals hold 7.48 electrons, and dxy + dx²−y² − (dxz + dyz)/2 − dz² is −0.05, with z along the axis of Vzz. These counts move charge from anions to cations, so they compare only between sites with like neighbours, and to about 0.03 electron. A positive imbalance makes Vzz more positive, but uneven p orbitals, which aren't counted, often outweigh it."]}, "run_times": {"this_property": ["r²SCAN single point with electric field gradients, 2 runs (12 atoms): 12 s (540 k-points) and 13 s (1,125 k-points) on 16 vCPUs (AMD EPYC).", "r²SCAN single point (12 atoms, 540 k-points): 14 s on 16 vCPUs (AMD EPYC).", "Together these used 10 vCPU-minutes."]}}